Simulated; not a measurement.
{"film": "amorphous In–Ga–Zn oxide (In:Ga:Zn = 2:1:3)", "defect": "one added H", "method": "Plane-wave PAW DFT in VASP 6.6.1, with the potentials In_d, Ga_d_GW, Zn, O and H, at 450 eV, in a periodic amorphous cell of about 72 metal atoms, made self-consistent at the one k-point (¼, ¼, ¼). Each run begins with a rough one in PBEsol, which in a charged cell gives a BRMIX warning, as it starts from neutral atoms. Every run is a single point at a structure that r²SCAN relaxed in our DFT code, in a cell that a learned potential had quenched. A defect's structure is a minimum from a search about one site. It needn't be the lowest there, nor its charge the stable one. The cell has one defect for about 100 O, and a uniform background cancels any charge. Its O are matched to the perfect film's by the least movement, which also names any vacant site, and a distance from the defect is from the nearest of that site and its H. r²SCAN and LAK are meta-GGAs, and HSE06 is a screened hybrid. A quadrupole coupling, as NMR sees it, is C_Q = eQV_zz/h, where V_zz is the largest principal value in size of the electric field gradient at the nucleus, with the atoms at rest and no spin. η is that tensor's asymmetry, from 0 to 1, and near 1 the sign of C_Q means little. Q is 2.85783 for ²H, −25.58 for ¹⁷O, 772 for ¹¹⁵In, 107 for ⁷¹Ga and 122 for ⁶⁷Zn, in mb (Pyykkö, Mol. Phys. 116, 1328, 2018), the last good to 8%. The cores are frozen, so their polarisation is left out. The atoms described are any H, any hydroxyl's O, the nearest metal to any H on metal and, where electrons are trapped, the nearby metal or pair of metals whose spheres gain most s electrons in r²SCAN. Beside an H, those must also match the metals that hold the electrons in our DFT code. If that leaves no O or no metal, the most changed one is added, which is that within 4 Å whose 1s level the defect moves most, up or down. In, Ga and Zn count as bonded to O within 2.65, 2.35 and 2.5 Å, and to H within 2.45, 2.2 and 2.25, and H to O within 1.3.", "film's_making": "The film is modelled by 7 cubic, periodic and stoichiometric cells of 162 atoms, with no surface and no hydrogen of their own. A learned potential cooled each from a melt, at 10 K/ps from 1,900 to 700 K, at no pressure. 3 more of this film's cells were dropped for beginning to crystallise. r²SCAN relaxed the cells to zero pressure, though a cube keeps a shear stress of about 1 GPa, and aged them: it put a vacancy (neutral, and +2) or a proton at each O, or a hydride beside each metal atom, relaxed, undid that and relaxed again, and kept any form that was over 0.04 eV lower with no O–O or metal–metal bond. A wider search can still find lower ones. A sputtered or ALD film isn't made so, and its structure may differ.", "known_errors": "Against PySCF's r²SCAN with all electrons in 11 small molecules, the gradients at In, Ga and Zn were on average 10 to 12% too small with the usual potentials, and 2 to 4% with semicore ones, which free the next s and p shells. With either they were about 4% too small at O, and 3% too large at H. In four cells of amorphous InGaZnO₄, semicore potentials raised In's by 10%, Ga's by 9% and Zn's by 4%. No value here is corrected for that. In five defects' cells with the usual potentials, a cutoff of 600 eV or four k-points moved an element's in r²SCAN by under 1% on average. No larger cell was tried, and no second code has repeated a film.", "lab_check": "Against seven measured couplings of Zn, Ga and O in crystalline oxides and hydroxides, r²SCAN's median miss was 20%, which misses our bar of 15%, LAK's 20% and HSE06's 18%. r²SCAN's were 20 to 26% too small at three Ga, 43% at the one Zn, and up to 17% too large at three O. With semicore potentials, which we tried afterwards, its median miss was 18%. We found none at In or H, or in a film.", "series": "Quadrupole couplings: added H atoms in amorphous In–Ga–Zn oxide (In:Ga:Zn = 2:1:3)", "cell": {"name": "cell 1, site 152", "atoms_with_no_defect": "In24 Ga12 Zn36 O90", "side_Å": 12.56, "film's_density_g/cm³": 6.06}, "charge": "−1", "hydrogen_is": "a hydroxyl", "atoms_within_4_Å_of_the_defect_or_described_below,_by_their_numbers_in_this_cell,_xyz_in_Å": "H 162: 0.00 0.00 0.00; O 129: -0.76 -0.66 0.09; O 135: 1.32 0.91 -0.11; O 111: -0.40 1.26 -1.99; Ga 25: -0.08 -1.36 2.03; O 90: 1.63 -1.32 1.26; Zn 39: 0.04 2.43 -0.36; Zn 56: -2.38 0.18 0.84; In 23: -1.09 -0.83 -2.14; Zn 52: 1.49 0.65 -2.02; Zn 61: 2.07 -1.63 -0.60; Ga 27: 2.28 0.56 1.44; O 152: 1.04 -1.27 -2.30; O 76: -1.67 -0.58 2.58; O 138: 1.15 0.78 2.98; O 132: -3.09 1.76 0.10; O 73: -0.26 3.33 1.30; O 136: -1.03 -3.05 1.74; O 102: -1.00 -2.98 -2.11; O 116: -3.21 -0.55 -2.11; Zn 57: 0.23 2.48 3.01; O 140: 1.60 -3.56 -0.73; Ga 24: 3.80 2.42 1.20", "about_this_form": ["A wider search in r²SCAN has since found a lower form at this site and charge.", "In r²SCAN this form's highest filled level lies over the conduction edge or within 0.3 eV of it, so in a larger cell the band may take its electrons.", "Its H is bonded as at charge +1, and metals nearby trap the two further electrons. Except in Ga-rich films with no In, such forms nearly always lie over their site's form at +1 in HSE06, even with the Fermi level at the conduction edge.", "The film doesn't go back once this defect is undone, so its changes include a lasting rearrangement."], "nuclei": [{"nucleus": "²H of atom 162", "is": "a hydroxyl's H", "neighbours_(and_how_many_O_each_metal_has)": "nearest O at 1.009 and 1.60 Å; its O has Zn at 1.97 Å (4 O), Ga at 2.18 Å (5 O), In at 2.26 Å (6 O)", "C_Q_MHz": {"r²SCAN": 0.167, "LAK": 0.163, "HSE06": 0.167}, "η": {"r²SCAN": 0.06, "LAK": 0.07, "HSE06": 0.06}}, {"nucleus": "¹⁷O of atom 129", "is": "a hydroxyl's O", "neighbours_(and_how_many_O_each_metal_has)": "Zn at 1.97 Å (4 O), Ga at 2.18 Å (5 O), In at 2.26 Å (6 O); H at 1.009 Å", "from_the_defect_Å": 1.01, "in_the_perfect_film": "Ga at 1.92 Å (5 O), Zn at 1.94 Å (4 O), In at 2.10 Å (6 O)", "moved_from_there_Å": 0.37, "in_the_perfect_film_in_r²SCAN": {"C_Q_MHz": -3.4, "η": 0.88}, "C_Q_MHz": {"r²SCAN": -3.64, "LAK": -3.98, "HSE06": -3.58}, "η": {"r²SCAN": 0.58, "LAK": 0.48, "HSE06": 0.65}}, {"nucleus": "⁷¹Ga of atom 24", "is": "a metal with a share of the trapped electrons", "neighbours": "O at 1.85, 1.93 and 1.98 Å; nearest metal Ga at 2.41 Å", "from_the_defect_Å": 4.66, "in_the_perfect_film": "O at 1.82, 1.86, 1.87 and 1.88 Å; nearest metal Ga at 2.74 Å", "moved_from_there_Å": 0.24, "s_electrons_gained_in_r²SCAN": 0.16, "in_the_perfect_film_in_r²SCAN": {"C_Q_MHz": 15.4, "η": 0.38}, "C_Q_MHz": {"r²SCAN": -31.7, "LAK": -34.0, "HSE06": -34.5}, "η": {"r²SCAN": 0.37, "LAK": 0.33, "HSE06": 0.34}}], "other_atoms_within_4_Å": {"columns": "the atom (and its neighbours), its distance from the defect in Å, C_Q in MHz in the perfect film in r²SCAN, the same here in r²SCAN, LAK and HSE06, and η here in r²SCAN", "rows": ["O 135 (GaZn2, was Ga2Zn) 1.61 4.77 3.51 3.34 3.71 0.60", "O 111 (In2Zn2) 2.39 2.66 3.24 3.20 3.36 0.74", "Ga 25 (5 O) 2.45 22.0 -24.4 -24.8 -25.5 0.55", "O 90 (Ga2Zn2) 2.45 1.99 -2.53 -2.45 -2.62 0.65", "Zn 39 (5 O, was 4 O) 2.46 -21.5 -21.1 -21.4 -21.9 0.97", "Zn 56 (4 O) 2.53 32.3 28.0 28.4 28.5 0.70", "In 23 (6 O) 2.54 -147 167 167 177 0.54", "Zn 52 (4 O) 2.59 30.0 -25.7 -25.9 -27.2 0.36", "Zn 61 (4 O) 2.70 20.9 19.2 19.7 19.5 0.34", "Ga 27 (4 O) 2.76 16.9 17.3 18.2 18.3 0.09", "O 152 (In2Zn2) 2.82 1.78 2.76 2.64 2.88 0.34", "O 76 (GaZn3) 3.13 -1.48 -1.83 -1.73 -1.96 0.32", "O 138 (InGaZn) 3.29 4.34 4.14 3.92 4.33 0.66", "O 132 (InZn3) 3.55 -2.70 -2.46 -2.42 -2.51 0.53", "O 73 (InZn3) 3.58 -2.01 -2.36 -2.22 -2.53 0.82", "O 136 (In2GaZn) 3.65 -2.70 2.73 2.63 2.77 0.86", "O 102 (In3, was In4) 3.79 1.69 3.63 3.29 3.94 0.01", "O 116 (In2Zn, was In2Zn2) 3.88 -2.81 3.29 3.06 -3.60 1.00", "Zn 57 (4 O) 3.91 15.9 17.1 17.6 17.3 0.77", "O 140 (In3Zn) 3.97 1.90 1.93 1.82 2.02 0.61"]}, "run_times": ["r²SCAN ground state, with core levels and field gradients, in VASP, 2 runs (162 to 163 atoms): 709 to 762 s each on 16 vCPUs (AMD EPYC).", "LAK ground state, with core levels and field gradients, in VASP (163 atoms): 918 s on 16 vCPUs (Intel Xeon).", "HSE06 ground state, with core levels and field gradients, in VASP (163 atoms): 2,974 s on 16 vCPUs (Intel Xeon)."]}